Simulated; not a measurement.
{"formula": "NaCuPuS3", "space_group": "Cmcm", "property": "magnetic ground state among collinear orders", "method": {"name": "r²SCAN", "program": "dft", "known_error": "On compounds of Ce, Yb and the actinides in our tests, it told rightly whether a magnet has a net moment or is an antiferromagnet in 29 of 41, and gave moments to 30 of 43 that have no magnetic order."}, "notes": ["The moments are spins alone, and a site's is that within a sphere whose radius is about 0.4 of its atom's shortest bond.", "A label such as S1 counts that element's sites, in the structure's order.", "The values with spin–orbit coupling rest on a further run, with no atom moved and the spins started along c. All the others leave it out. A small change in an actinide's spin doesn't show that the coupling matters little.", "A partly filled 5f shell has several states in r²SCAN, and a calculation can end in one that is up to 0.1 eV per atom above the lowest, with another gap and another ranking of the magnetic orders.", "The moments on plutonium are the spins alone, without the orbital moment, which opposes the spin and is usually as large or larger. The real moments on plutonium, and their order, may be quite different, or they may vanish. With five 5f electrons plutonium's real moment is about 1 μB at most, and with six it is zero, so a larger spin here doesn't mean a larger real moment.", "r²SCAN puts the filled 5f levels of plutonium too high and the empty ones too low, so the real gap may be much wider than r²SCAN's."], "caution": "Some of these results are doubtful; see the notes after them.", "structure": {"cell": {"a": 3.936, "b": 12.702, "c": 10.323}, "sites": [["Na", "4c", 0, 0.2509, 0.25], ["Cu", "4c", 0, 0.5289, 0.25], ["Pu", "4a", 0, 0, 0], ["S", "4c", 0, 0.9253, 0.25], ["S", "8f", 0, 0.3676, 0.5704]], "relaxed_in": "r²SCAN", "starting_structure": "a calculated one from the Alexandria database"}, "values": {"magnetic_order": "ferromagnetic", "kind_of_order_is_decided_in_this_method": false, "net_moment_μB_per_formula_unit": 4.0, "magnetisation_T": 0.36, "site_moments_μB": {"Cu": -0.11, "Pu": 4.12, "S1": -0.08, "S2": -0.08}, "with_spin_orbit": {"sizes_of_spin_moments_μB": {"Pu": 3.9}, "net_spin_moment_μB_per_formula_unit": 3.86}, "without_it_on_the_same_k_points": {"sizes_of_spin_moments_μB": {"Pu": 4.12}, "net_spin_moment_μB_per_formula_unit": 4.0}, "list_of_orders": [{"order": "parallel spins", "energy_meV_per_magnetic_atom": 0}, {"order": "spins opposed in none of the Pu–Pu pairs at 3.94 Å, none at 5.16 Å and all at 6.65 Å", "energy_meV_per_magnetic_atom": 0.6}, {"order": "spins opposed in half of the Pu–Pu pairs at 3.94 Å, none at 5.16 Å and 3/4 at 6.65 Å", "energy_meV_per_magnetic_atom": 9.3}, {"order": "spins opposed in none of the Pu–Pu pairs at 3.94 Å, half at 5.16 Å and all at 6.65 Å", "energy_meV_per_magnetic_atom": 14.8}, {"order": "spins opposed in all of the Pu–Pu pairs at 3.94 Å, none at 5.16 Å and half at 6.65 Å", "energy_meV_per_magnetic_atom": 17.8}]}, "ground_state": {"method": "r²SCAN", "program": "dft", "energy_above_hull_meV_per_atom": 0}, "notes_on_the_results": {"notes": ["By their coarse meshes of k-points, the list's energies can be several meV off.", "The magnetic order is undecided, since the lowest states are too close to rank with confidence. One of them has opposed spins and no net moment, and the values are for another.", "This is the lowest state found from ten collinear starts. The list's distances and energies, per Pu, are from rougher runs with fewer k-points, on the structure relaxed from parallel spins. With the full k-points, and relaxed only where that promised a gain, the best other state lies 0.5 meV per Pu higher. The list leaves out further states, from +26 up."]}}